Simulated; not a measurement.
{"formula": "Li2TeO4", "space_group": "P4_122", "property": "phonon spectrum", "method": {"name": "harmonic phonons by finite displacements in r²SCAN", "program": "The DFT code for the forces and phonopy 4.13 for the interpolation, with our own scripts for the force constants and sums", "known_error": "In our tests of r²SCAN on insulators without moments, the highest optical frequency at Γ, without any longitudinal shift, was typically 1.3% from the measured one (91 crystals) and the entropy at 298 K 1.2% (62), with nine in ten within about 6 and 4%, but one soft polar mode was 30% too low."}, "notes": ["The force constants are from frozen waves at 6 distinct wavevectors, on a superlattice that is at least 12 Å across.", "The LO–TO splitting is from Born charges and ε∞ found by perturbation theory with r²SCAN.", "The optical frequencies at Γ are without the shift of the longitudinal modes.", "The sums over the modes are given whether or not the crystal survives to each temperature, and leave out anharmonicity and thermal expansion.", "An instability between the calculated wavevectors could be missed, as could a weak one to a uniform strain.", "The Debye temperature is that of a Debye spectrum with the same mean frequency, and can lie far from the usual one, which rests on the sound waves.", "The dispersion's lines are in the reciprocal axes of the conventional cell, and run from Γ up to the wave that doubles the primitive cell. A point with * is interpolated, which is least sure for the lowest branches, and can make a real mode imaginary. At ζ = 0 the longitudinal modes have their shift for that direction.", "The values leave out spin–orbit coupling.", "The remaining notes are on the crystal's structure and ground state.", "The gap in r²SCAN is typically 20 to 30% too narrow, by our tests."], "values": {"has_imaginary_modes": false, "highest_frequency_cm-1": 820, "optical_frequencies_at_gamma_cm-1": [96, 105, 117, 123, 123, 165, 176, 185, 185, 204, 204, 204, 220, 239, 241, 241, 246, 255, 259, 260, 267, 267, 276, 276, 284, 299, 305, 305, 309, 310, 331, 336, 336, 347, 347, 363, 364, 369, 370, 397, 397, 412, 420, 420, 441, 445, 454, 454, 454, 466, 483, 490, 494, 494, 512, 520, 520, 521, 524, 524, 545, 558, 564, 564, 566, 583, 611, 637, 637, 645, 661, 666, 666, 749, 751, 752, 752, 754, 772, 772, 787], "highest_longitudinal_frequency_at_gamma_cm-1": 820, "frequencies_at_zone_boundary_cm-1": {"X": [64, 75, 90, 95, 110, 111, 124, 129, 160, 177, 188, 192, 198, 207, 215, 234, 238, 238, 241, 250, 260, 262, 265, 266, 281, 282, 286, 286, 291, 298, 300, 306, 329, 333, 340, 342, 342, 350, 353, 363, 374, 388, 391, 402, 408, 414, 422, 426, 431, 436, 458, 463, 466, 471, 498, 502, 504, 509, 512, 520, 520, 524, 545, 547, 562, 563, 586, 590, 600, 624, 628, 635, 653, 661, 661, 663, 751, 753, 757, 763, 765, 771, 806, 809], "Z": [65, 65, 68, 68, 92, 92, 131, 131, 164, 164, 181, 181, 198, 198, 226, 226, 237, 237, 246, 246, 252, 252, 262, 262, 279, 279, 291, 291, 298, 298, 311, 311, 339, 339, 346, 346, 352, 352, 358, 358, 375, 375, 389, 389, 421, 421, 424, 424, 452, 452, 469, 469, 485, 485, 487, 487, 501, 501, 521, 521, 532, 532, 547, 547, 549, 549, 569, 569, 616, 616, 644, 644, 659, 659, 694, 694, 750, 750, 753, 753, 759, 759, 783, 783], "R": [68, 68, 80, 80, 116, 116, 123, 123, 168, 168, 198, 198, 210, 210, 222, 222, 235, 235, 243, 243, 259, 259, 266, 266, 276, 276, 283, 283, 291, 291, 314, 314, 335, 335, 342, 342, 354, 354, 359, 359, 379, 379, 397, 397, 408, 408, 420, 420, 434, 434, 454, 454, 477, 477, 497, 497, 506, 506, 515, 515, 530, 530, 547, 547, 564, 564, 566, 566, 618, 618, 642, 642, 657, 657, 661, 661, 752, 752, 757, 757, 778, 778, 798, 798], "M": [85, 93, 93, 99, 114, 123, 123, 127, 185, 188, 202, 202, 212, 217, 219, 219, 225, 227, 227, 239, 252, 252, 264, 269, 280, 299, 299, 302, 311, 318, 318, 319, 325, 334, 338, 338, 340, 355, 355, 363, 374, 374, 378, 386, 387, 400, 400, 400, 436, 436, 439, 449, 474, 482, 482, 500, 515, 516, 519, 519, 529, 534, 534, 546, 562, 564, 591, 609, 609, 630, 630, 644, 650, 650, 658, 668, 740, 751, 767, 767, 769, 769, 804, 809], "A": [93, 93, 98, 98, 119, 119, 136, 136, 176, 176, 197, 197, 205, 205, 227, 227, 235, 235, 239, 239, 253, 253, 267, 267, 278, 278, 285, 285, 310, 310, 329, 329, 331, 331, 341, 341, 349, 349, 360, 360, 370, 370, 390, 390, 402, 402, 402, 402, 426, 426, 448, 448, 474, 474, 496, 496, 501, 501, 521, 521, 538, 538, 543, 543, 571, 571, 581, 581, 613, 613, 646, 646, 657, 657, 662, 662, 748, 748, 754, 754, 791, 791, 796, 796]}, "dispersion_cm-1": {"(ζ, 0, 0)": {"ζ = 0": [0, 0, 0, 96, 105, 117, 123, 123, 165, 176, 185, 187, 204, 204, 204, 220, 239, 241, 244, 246, 255, 259, 260, 267, 269, 276, 277, 284, 299, 305, 306, 309, 310, 331, 336, 339, 347, 353, 363, 364, 369, 370, 397, 411, 412, 420, 441, 445, 450, 454, 454, 457, 466, 483, 490, 494, 504, 512, 520, 520, 521, 524, 545, 558, 564, 564, 566, 583, 599, 611, 637, 637, 645, 661, 666, 674, 749, 751, 752, 754, 769, 772, 787, 820], "ζ = 1/4*": [37, 49, 69, 99, 108, 116, 119, 130, 162, 180, 188, 190, 196, 211, 216, 225, 231, 238, 241, 247, 254, 258, 263, 266, 271, 281, 283, 289, 294, 298, 308, 312, 321, 326, 332, 340, 349, 351, 366, 370, 373, 376, 388, 407, 410, 414, 432, 436, 439, 448, 457, 462, 471, 473, 495, 497, 504, 507, 517, 518, 519, 534, 536, 546, 562, 567, 582, 585, 600, 616, 635, 636, 648, 661, 663, 668, 752, 752, 753, 759, 765, 772, 795, 817], "ζ = 1/2": [64, 75, 90, 95, 110, 111, 124, 129, 160, 177, 188, 192, 198, 207, 215, 234, 238, 238, 241, 250, 260, 262, 265, 266, 281, 282, 286, 286, 291, 298, 300, 306, 329, 333, 340, 342, 342, 350, 353, 363, 374, 388, 391, 402, 408, 414, 422, 426, 431, 436, 458, 463, 466, 471, 498, 502, 504, 509, 512, 520, 520, 524, 545, 547, 562, 563, 586, 590, 600, 624, 628, 635, 653, 661, 661, 663, 751, 753, 757, 763, 765, 771, 806, 809]}, "(ζ, ζ, 0)": {"ζ = 0": [0, 0, 0, 96, 105, 117, 123, 123, 165, 176, 185, 187, 204, 204, 204, 220, 239, 241, 244, 246, 255, 259, 260, 267, 269, 276, 277, 284, 299, 305, 306, 309, 310, 331, 336, 339, 347, 353, 363, 364, 369, 370, 397, 411, 412, 420, 441, 445, 450, 454, 454, 457, 466, 483, 490, 494, 504, 512, 520, 520, 521, 524, 545, 558, 564, 564, 566, 583, 599, 611, 637, 637, 645, 661, 666, 674, 749, 751, 752, 754, 769, 772, 787, 820], "ζ = 1/4*": [61, 66, 84, 107, 108, 115, 124, 126, 166, 183, 191, 199, 201, 206, 223, 224, 227, 231, 234, 246, 252, 258, 261, 270, 270, 286, 290, 292, 296, 299, 310, 321, 323, 329, 340, 342, 347, 349, 356, 362, 379, 379, 390, 392, 402, 406, 421, 435, 439, 443, 446, 466, 468, 478, 490, 500, 508, 508, 514, 519, 524, 532, 535, 548, 558, 564, 584, 595, 607, 620, 632, 639, 648, 658, 664, 667, 746, 752, 760, 762, 767, 769, 799, 814], "ζ = 1/2": [85, 93, 93, 99, 114, 123, 123, 127, 185, 188, 202, 202, 212, 217, 219, 219, 225, 227, 227, 239, 252, 252, 264, 269, 280, 299, 299, 302, 311, 318, 318, 319, 325, 334, 338, 338, 340, 355, 355, 363, 374, 374, 378, 386, 387, 400, 400, 400, 436, 436, 439, 449, 474, 482, 482, 500, 515, 516, 519, 519, 529, 534, 534, 546, 562, 564, 591, 609, 609, 630, 630, 644, 650, 650, 658, 668, 740, 751, 767, 767, 769, 769, 804, 809]}, "(0, 0, ζ)": {"ζ = 0": [0, 0, 0, 99, 105, 117, 123, 123, 165, 177, 185, 185, 204, 204, 204, 220, 241, 241, 244, 246, 259, 260, 267, 267, 276, 276, 278, 284, 305, 305, 309, 310, 331, 336, 336, 347, 347, 354, 363, 364, 369, 370, 397, 397, 412, 420, 420, 445, 454, 454, 454, 462, 483, 485, 490, 494, 494, 520, 520, 521, 524, 524, 533, 545, 558, 564, 564, 566, 611, 637, 637, 645, 661, 666, 666, 706, 749, 752, 752, 754, 754, 772, 772, 787], "ζ = 1/4*": [35, 37, 48, 89, 93, 114, 127, 128, 162, 175, 178, 189, 193, 202, 216, 225, 238, 241, 244, 245, 256, 258, 259, 267, 276, 280, 281, 291, 298, 305, 309, 312, 335, 335, 339, 351, 352, 354, 355, 360, 370, 381, 386, 398, 414, 416, 426, 435, 446, 460, 463, 465, 482, 483, 490, 494, 495, 510, 520, 521, 526, 534, 537, 544, 555, 557, 566, 569, 612, 626, 643, 645, 659, 660, 680, 703, 749, 751, 752, 754, 755, 765, 778, 786], "ζ = 1/2": [65, 65, 68, 68, 92, 92, 131, 131, 164, 164, 181, 181, 198, 198, 226, 226, 237, 237, 246, 246, 252, 252, 262, 262, 279, 279, 291, 291, 298, 298, 311, 311, 339, 339, 346, 346, 352, 352, 358, 358, 375, 375, 389, 389, 421, 421, 424, 424, 452, 452, 469, 469, 485, 485, 487, 487, 501, 501, 521, 521, 532, 532, 547, 547, 549, 549, 569, 569, 616, 616, 644, 644, 659, 659, 694, 694, 750, 750, 753, 753, 759, 759, 783, 783]}}, "density_of_states": {"bin_width_cm-1": 50, "percent_of_modes": [0, 4, 5, 5, 9, 11, 9, 9, 7, 7, 10, 5, 5, 5, 1, 8, 1]}, "mean_frequency_cm-1": 407, "mean_frequency_by_element_cm-1": {"Li": 376, "Te": 248, "O": 462}, "debye_temperature_of_the_mean_frequency_K": 781, "widest_gap_cm-1": 34, "branch_groups": [{"branches": 8, "range_cm-1": [0, 136], "kinetic_energy_percent": {"Te": 69, "O": 27}}, {"branches": 68, "range_cm-1": [160, 706], "kinetic_energy_percent": {"O": 57, "Li": 35}}, {"branches": 8, "range_cm-1": [740, 820], "kinetic_energy_percent": {"O": 89}}], "zero_point_energy_meV_per_atom": 75.7, "vibrational_free_energy_meV_per_atom": {"50 K": 76, "100 K": 75, "200 K": 68, "298 K": 55, "600 K": -19, "1000 K": -172}, "vibrational_entropy_J_per_K_mol_atoms": {"50 K": 0.8, "100 K": 3.1, "200 K": 9.6, "298 K": 15.9, "600 K": 30.4, "1000 K": 42.4}, "isochoric_heat_capacity_J_per_K_mol_atoms": {"50 K": 1.7, "100 K": 5.7, "200 K": 13.4, "298 K": 17.9, "600 K": 22.7, "1000 K": 24.1}, "isochoric_specific_heat_at_298_K_J_per_g_K": 0.611, "mean_on_site_force_constant_N_per_m": {"Li": 64, "Te": 765, "O": 240}, "rms_displacement_along_one_axis_at_298_K_Å": {"Li": 0.116, "Te": 0.065, "O": 0.085}, "rms_displacement_along_one_axis_at_0_K_Å": {"Li": 0.086, "Te": 0.03, "O": 0.056}, "rms_displacement_by_axis_at_298_K_Å": {"Li": {"c": 0.126, "perpendicular to c": 0.111}, "Te": {"c": 0.065, "perpendicular to c": 0.065}, "O": {"c": 0.087, "perpendicular to c": 0.084}}}, "structure": {"cell": {"a": 6.036, "c": 8.305}, "sites": [["Li", "4a", 0, 0.2076, 0], ["Li", "4c", 0.2455, 0.2455, 0.375], ["Te", "4b", 0.5, 0.2299, 0], ["O", "8d", 0.0309, 0.2683, 0.7446], ["O", "8d", 0.2751, 0.4808, 0.9841]], "relaxed_in": "r²SCAN", "starting_structure": "a calculated one from the Materials Project"}, "ground_state": {"method": "r²SCAN", "program": "dft", "energy_above_hull_meV_per_atom": 0, "magnetic_order": "none"}, "notes_on_the_results": {"notes": ["The zone's boundary is listed only where a wave doubles the cell. The softest mode there has 65% of its kinetic energy on Te and 31% on O, and moves the atoms mostly perpendicular to c."]}, "run_times": {"this_property": ["r²SCAN single point (28 atoms, 64 k-points): 35 s on 4 vCPUs (AMD EPYC).", "r²SCAN single point, 100 runs: from 10 s (28 atoms, 64 k-points) to 43 s (56 atoms, 32 k-points) on 16 vCPUs, summing to 41 min.", "r²SCAN DFPT permittivity and Born charges with their ground state (28 atoms, 36 k-points, further k-points of its own for the field's response): 22 s on 16 vCPUs (AMD EPYC).", "phonopy, phonon spectrum and thermal properties from given force constants (28 atoms): 4 s on 4 vCPUs (AMD EPYC).", "phonopy, phonon density of states from given force constants (28 atoms): 2 s on 4 vCPUs (AMD EPYC).", "phonopy, phonon dispersion from given force constants (28 atoms): 2 s on 4 vCPUs (AMD EPYC).", "Together these used 11 vCPU-hours."]}}